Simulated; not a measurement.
{"series": "Loss of NH2 from Al(NH2)ₙ(NMe2)₃₋ₙ as a radical, in the gas", "what_changes": "the number of NH2 ligands, n", "about": "These values are gathered from the members' own records, and the series may have further members that aren't given here. A pair of members is compared in the methods that have both. The methods disagree on it if two put it in opposite orders, each by more than any stated margin, and it's otherwise too close to tell if one is within that margin. Signs are counted likewise. A percentage is null where the mean size is within the margin. Agreement between methods doesn't show that they're right.", "quantities": [{"quantity": "the reaction's enthalpy at 298 K, in kJ/mol", "methods_and_checks": ["Single points, in Gaussian bases, on PBE0-D3(BJ) structures, with shared vibrational and spin–orbit terms. CCSD(T) is in a triple-zeta basis, with MP2's correction to quadruple zeta. A member may never have been made. The check that follows covers only the members that are marked as within it. On 36 measured main-group bond enthalpies (nearly all to H, halogens or alkyls, and none of them to Ga or In), ωB97M-V is off by a mean of 10 kJ/mol (3.1%), and passes the marks that were set beforehand."], "members": [{"member": "Al(NH2)(NMe2)2", "ωB97M-V": 459.3, "PBE0-D3(BJ)": 427.8, "r²SCAN-D4": 420.2, "ωB97M(2)": 449.2, "CCSD(T)": 445.1}, {"member": "Al(NH2)2(NMe2)", "ωB97M-V": 458.9, "PBE0-D3(BJ)": 426.8, "r²SCAN-D4": 420.9, "ωB97M(2)": 448.2, "CCSD(T)": 444.9}, {"member": "Al(NH2)3", "note": "In PBE0-D3(BJ), Al(NH2)3 keeps 1 stray imaginary mode, of up to 87i cm⁻¹, which pushing the atoms that way didn't remove.", "ωB97M-V": 459.1, "PBE0-D3(BJ)": 428.0, "r²SCAN-D4": 422.6, "ωB97M(2)": 449.4, "CCSD(T)": 446.6}], "agreement": {"margin": 4.0, "all methods": {"on_each_member's_sign": {"agree": 3, "disagree": 0}, "on_each_pair's_order": {"agree": 0, "disagree": 0, "too_close_to_tell": 3}}, "PBE0-D3(BJ) against ωB97M-V": {"on_each_member's_sign": {"agree": 3, "disagree": 0}, "on_each_pair's_order": {"agree": 0, "disagree": 0, "too_close_to_tell": 3}, "mean_difference": -31.6, "mean_absolute_difference_as_percent_of_the_mean_size": 6.9, "mean_absolute_difference_in_changes_between_members_as_percent_of_their_mean_size": null}, "r²SCAN-D4 against ωB97M-V": {"on_each_member's_sign": {"agree": 3, "disagree": 0}, "on_each_pair's_order": {"agree": 0, "disagree": 0, "too_close_to_tell": 3}, "mean_difference": -37.9, "mean_absolute_difference_as_percent_of_the_mean_size": 8.2, "mean_absolute_difference_in_changes_between_members_as_percent_of_their_mean_size": null}, "ωB97M(2) against ωB97M-V": {"on_each_member's_sign": {"agree": 3, "disagree": 0}, "on_each_pair's_order": {"agree": 0, "disagree": 0, "too_close_to_tell": 3}, "mean_difference": -10.2, "mean_absolute_difference_as_percent_of_the_mean_size": 2.2, "mean_absolute_difference_in_changes_between_members_as_percent_of_their_mean_size": null}, "CCSD(T) against ωB97M-V": {"on_each_member's_sign": {"agree": 3, "disagree": 0}, "on_each_pair's_order": {"agree": 0, "disagree": 0, "too_close_to_tell": 3}, "mean_difference": -13.6, "mean_absolute_difference_as_percent_of_the_mean_size": 3.0, "mean_absolute_difference_in_changes_between_members_as_percent_of_their_mean_size": null}}}, {"quantity": "the length of the bond that breaks, in Å", "methods_and_checks": ["Relaxed in PBE0-D3(BJ), in the DFT code. On 33 measured gas-phase bond lengths, PBE0-D3(BJ) is off by a mean of 0.009 Å (0.5%), and passes the marks that were set beforehand."], "members": [{"member": "Al(NH2)(NMe2)2", "PBE0-D3(BJ)": 1.772}, {"member": "Al(NH2)2(NMe2)", "PBE0-D3(BJ)": 1.771}, {"member": "Al(NH2)3", "PBE0-D3(BJ)": 1.771}]}]}